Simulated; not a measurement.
{"formula": "Ag2SnBi", "space_group": "Pbcm", "property": "orbital make-up of the electronic states", "method": {"name": "r²SCAN+rVV10, with Löwdin's projections of the states", "program": "our DFT code", "known_error": "In our tests on 61 crystals, our DFT code and VASP agreed within 0.05 eV on a centre and 1 point on a share nine times in ten, but another choice of orbitals often changes a share by 10 to 60% of itself, and typically moves a centre by 0.1 eV, or by 0.3 for an early metal's d and 0.7 for a metal's p."}, "notes": ["Our DFT code projects the states on free atoms' orbitals, made orthogonal by Löwdin's method, and our own script averages over energy, so counts and shares are approximate.", "A shell's centre is the mean energy of the middle 80% of its filled states, over all its element's atoms, and its marks are the means around their 10% and 90% points. Its count includes its share of the bonds, so a formally empty shell has one too.", "Energies are from the Fermi level, and states are counted down to −12 eV, or −17 for Sn 5s, Sn 5p, Bi 6s and Bi 6p. A shell may have gaps between its marks, so its centre is a mean and needn't be a level. Weight in a distant band can pull a mark far out, and the centre too.", "Densities of states are of both spins, and are converged to about 5%, except beside narrow peaks and in dips. Those at the Fermi level are averaged over about 0.1 eV, so beside a steep edge they take in its tail.", "The rest of the states lies in shells that aren't named, such as most elements' outer s, or in no orbital, as between the atoms. Most metals' empty p shells aren't projected on, so their neighbours' counts and shares take in part of that weight.", "These states are calculated without spin–orbit coupling, which would split Bi 6p and Sn 5p."], "values": {"filled_shells": {"Ag 4d": {"electrons_per_atom": 9.8, "centre_eV": -5.26, "lower_mark_eV": -6.2, "upper_mark_eV": -4.2}, "Sn 5s": {"electrons_per_atom": 1.7, "centre_eV": -7.12, "lower_mark_eV": -9.1, "upper_mark_eV": -2.0}, "Sn 5p": {"electrons_per_atom": 2.7, "centre_eV": -2.87, "lower_mark_eV": -6.3, "upper_mark_eV": -0.5}, "Bi 6s": {"electrons_per_atom": 1.9, "centre_eV": -10.98, "lower_mark_eV": -12.1, "upper_mark_eV": -5.2}, "Bi 6p": {"electrons_per_atom": 3.4, "centre_eV": -2.83, "lower_mark_eV": -5.9, "upper_mark_eV": -0.6}}, "states_at_the_fermi_level_per_eV_per_atom": 0.35, "mean_states_per_eV_per_atom_in_ranges_from_the_fermi_level": {"−1.5 to 0 eV": 0.41, "−0.3 to 0 eV": 0.4, "0 to 0.3 eV": 0.33, "0 to 1.5 eV": 0.39}, "shares_at_the_fermi_level_percent": {"Bi 6p": 38, "Sn 5p": 37, "Ag 4d": 8, "Sn 5s": 5, "Bi 6s": 2, "the rest": 10}, "states_at_the_fermi_level_per_eV_per_atom_of_its_element": {"Ag 4d": 0.056, "Sn 5s": 0.064, "Sn 5p": 0.52, "Bi 6s": 0.025, "Bi 6p": 0.52}}, "structure": {"cell": {"a": 9.049, "b": 7.601, "c": 5.567}, "sites": [["Ag", "4c", 0.1252, 0.25, 0], ["Ag", "4c", 0.6522, 0.25, 0], ["Sn", "4d", 0.1103, 0.5813, 0.25], ["Bi", "4d", 0.385, 0.0944, 0.25]], "relaxed_in": "r²SCAN+rVV10", "starting_structure": "a calculated one from the Alexandria database"}, "ground_state": {"method": "r²SCAN+rVV10", "program": "our DFT code", "energy_above_hull_meV_per_atom": 97, "magnetic_order": "none"}, "notes_on_the_results": {"notes": ["Within 1.5 eV of the Fermi level the density of states, per eV and atom and averaged over about 0.1 eV, is highest (0.51) at the lower end of that range. Within 1.5 eV of the Fermi level it is lowest (0.32) at +0.20 eV."]}, "run_times": {"this_property": ["Our DFT code, r²SCAN+rVV10 single point with density of states (16 atoms, 140 k-points, 864-point k-mesh for the density of states): 98 s on 16 vCPUs (Intel Xeon)."]}}